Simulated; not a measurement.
{"formula": "CrN", "space_group": "Fm-3m", "property": "the optical frequencies, with the atoms that move in each", "method": {"name": "lattice dynamics at Γ, starting from the crystal as relaxed in r²SCAN+rVV10", "program": "our DFT code", "run_in": "r²SCAN+rVV10", "as_run": ["Our DFT code calculated the vibrations at Γ from displacements in r²SCAN+rVV10, for the relaxed crystal, in its magnetic order and averaged over that order's domains."], "in_general": "The harmonic frequencies at the zone centre of the primitive cell are calculated in the ground state's own method and magnetic order, for a metal or an insulator. They leave out the longitudinal shift, anharmonicity and the rest of the zone, so they can't show that a crystal is stable. Against 15 or more crystals' measurements, r²SCAN's and HSE06's highest frequency was typically 2 or 3% off, more if soft. Our DFT code gives the force constants, or VASP the forces on displaced atoms, from which our own scripts take them. The scripts impose the crystal's symmetry and the acoustic sum rule, and find the modes."}, "notes": ["Our DFT code calculated the vibrations at Γ from displacements in r²SCAN+rVV10, for the relaxed crystal, in its magnetic order and averaged over that order's domains."], "structure": {"cell": {"a": 4.132}, "sites": [["Cr", "4a", 0, 0, 0], ["N", "4b", 0.5, 0.5, 0.5]], "relaxed_in": "r²SCAN+rVV10", "starting_structure": "a measured one from the Crystallography Open Database"}, "values": {"lowest_optical_vibration_at_Γ_in_cm⁻¹": 393, "highest_vibration_at_Γ_without_the_longitudinal_shift_in_cm⁻¹": 393}, "notes_on_the_results": {"notes": ["Optical vibrations at Γ in cm⁻¹: 393 (×3). Its kinetic energy is 79% N and 21% Cr. In a polar crystal these are the transverse frequencies.", "Each element's frequency in cm⁻¹, if one of its atoms moved in every primitive cell, all in step, with the other atoms held, as a root mean square over sites and directions: Cr 181 and N 349. That leaves out the forces between an atom and its own copies, the nearest 2.9 Å away, so an atom that moved alone could be far faster. The root mean square of all the frequencies at Γ, with the three acoustic ones as zero, is 278 cm⁻¹."]}, "run_times": {"this_calculation": ["Our DFT code, r²SCAN+rVV10 finite-difference Γ-point phonons with their ground state (8 atoms, 540 k-points, spin-polarised): 2.2 min on 16 vCPUs (Intel Xeon)."]}}